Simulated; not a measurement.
{"formula": "Cs2TiSe3", "space_group": "Cmcm", "property": "relaxed structure and formation energy", "method": {"name": "r²SCAN+rVV10", "program": "dft"}, "notes": ["A learned potential took the relaxation's first steps, and DFT finished it. No distortion of lower symmetry was looked for, except any that an order of spins or orbitals brings, so the crystal may be unstable against one.", "The hull is built from a list of measured and predicted phases of these elements, in the same method. Most of those were relaxed by a learned potential and then loosely by DFT, which in a few left the potential's cell as it was.", "In our tests the cohesive energies of 22 transition metals missed by 0.4 eV per atom on average, and a compound carries its elements' errors in proportion.", "A label such as Se1 counts that element's sites, in the structure's order.", "The formation energy is relative to bcc Cs, ω-Ti (lower in r²SCAN+rVV10 than its usual form) and trigonal Se.", "The gap in r²SCAN+rVV10 is typically 20 to 30% too narrow, by our tests."], "structure": {"cell": {"a": 12.816, "b": 9.414, "c": 6.821}, "sites": [["Cs", "8g", 0.1532, 0.1638, 0.25], ["Ti", "4c", 0, 0.5794, 0.25], ["Se", "4c", 0, 0.8296, 0.25], ["Se", "8e", 0.3672, 0, 0]], "relaxed_in": "r²SCAN+rVV10", "before_relaxation": {"source": "a calculated one from the Alexandria database", "space_group": "Cmcm", "cell": {"a": 13.224, "b": 9.521, "c": 6.888}, "sites": [["Cs", "8g", 0.1544, 0.1634, 0.25], ["Ti", "4c", 0, 0.5794, 0.25], ["Se", "4c", 0, 0.8285, 0.25], ["Se", "8e", 0.3699, 0, 0]]}}, "values": {"formation_energy_eV_per_atom": -1.516, "energy_above_hull_meV_per_atom": 0, "cohesive_energy_eV_per_atom": 3.95, "band_gap_eV": 1.16, "gap_is_direct": true, "least_direct_gap_eV": 1.16, "density_g_per_cm3": 4.44, "volume_Å3_per_atom": 34.29, "magnetic_order": "none", "dimensions_of_bonding": 3, "is_polar": false, "nearest_neighbours_Å": {"Ti–Se": 2.36, "Cs–Se": 3.58}, "neighbours": {"Cs": "7 Se at 3.58 to 3.94 Å and 1 Cs at 3.93 Å [1 more Se at 4.71 Å]", "Ti": "5 Se (1 at 2.36 and 4 at 2.52 Å) [TiSe₅ square pyramid]", "Se1": "1 Ti at 2.36 Å and 6 Cs (2 at 3.71 and 4 at 3.94 Å)", "Se2": "2 Ti at 2.52 Å (95° apart) and 4 Cs (2 at 3.58 and 2 at 3.60 Å)"}, "shortest_distances_of_other_pairs_Å": {"Ti–Ti": 3.72}, "lowest_mixture_of_other_formulas": [{"formula": "Cs4TiSe4", "space_group": "P-43n", "share_of_atoms": 0.667, "formation_energy_eV_per_atom": -1.51, "structure_is_by_analogy": true}, {"formula": "CsTi4Se8", "space_group": "C2/m", "share_of_atoms": 0.241, "formation_energy_eV_per_atom": -1.382, "structure_is_by_analogy": true}, {"formula": "CsTiSe3", "space_group": "P-1", "share_of_atoms": 0.093, "formation_energy_eV_per_atom": -1.303, "structure_is_by_analogy": true}], "energy_above_that_mixture_meV_per_atom": -56}, "notes_on_the_results": {"notes": ["Through its 5 Se, Ti shares edges with 2 Ti. That count leaves out Cs.", "An estimate puts this formula's other structure higher. It rests on a stored DFT result in the DFT code's r²SCAN, shifted by a fit to the scale of the DFT code's r²SCAN+rVV10. Only the shift depends on a structure that a learned potential relaxed. The nearest is in space group C2/m, and is estimated to lie about 20 meV per atom higher.", "The relaxed crystal is itself among the listed phases, one built by analogy with a form of Cs₂ZrSe₃.", "No moments survive from a start with parallel spins.", "The band gap is direct, at the zone-boundary point k = (1, 0, 0). Here k is in the reciprocal axes of the conventional cell."], "on_the_method": {"known_error": "On compounds with a large volume per atom in our tests, it missed measured formation enthalpies by 0.06 eV per atom and volumes by 1.7% on average. Its competing phases and elements may have used any of our builds. Put on one zero, their energies agreed within 0.13 meV per atom in nine of ten, but about one magnetic run in fifty ended in another state."}}, "run_times": {"relaxation_and_ground_state": ["The learned potential PET-MAD, first guess at the structure, which DFT may not use (12 atoms): 11 s on 4 vCPUs (AMD EPYC).", "r²SCAN+rVV10 single point, 2 runs (12 atoms): 15 s (24 k-points, spin-polarised) and 17 s (90 k-points) on 4 vCPUs (Intel Xeon).", "r²SCAN+rVV10 relaxation (12 atoms, 24 k-points, 7 steps): 26 s on 4 vCPUs (AMD EPYC).", "r²SCAN+rVV10 single point with band energies (12 atoms, 24 k-points, bands at 58 k-points): 11 s on 16 vCPUs (AMD EPYC).", "r²SCAN+rVV10 single point with band energies (12 atoms, 24 k-points, bands at 4 k-points): 10 s on 4 vCPUs (Intel Xeon).", "Together these used 8.2 vCPU-minutes."]}}